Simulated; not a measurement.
{"formula": "Zn3SeS2", "space_group": "Cc", "property": "point defect", "of": {"defect": "interstitial S"}, "method": {"name": "HSE06 supercell at one k-point, with the atoms held where r²SCAN left them after a search in PBEsol, and corrected for its size", "program": "VASP 6.6.1, with our DFT code for the band gap and the permittivities, and pydefect 0.10.1 for the correction", "known_error": "This sort of defect wasn't checked systematically, but donors' levels deeper than 0.1 eV were 0.3 eV from measured ones on average, and anion vacancies' 0.5 eV."}, "notes": ["Each charge's spin was chosen at a k-point that splits degenerate levels, and in PBEsol unless another came close there, so a higher one may be the true one. Only its likeliest places were calculated, so a lower one may have been missed. Only the nearest neighbours are listed, so longer bonds may be left out.", "The remaining notes are on the crystal's structure and ground state.", "The gap in r²SCAN is typically 20 to 30% too narrow, by our tests."], "caution": "Some of these results are doubtful; see the notes after them.", "values": {"host_band_gap_eV": 2.98, "stable_charges": [1, 0], "transition_levels": [{"charges": "+1/0", "above_valence_band_eV": 0.54, "below_conduction_band_eV": 2.44}]}, "structure": {"cell": {"a": 6.712, "b": 11.63, "c": 6.71, "beta": 109.46}, "sites": [["Zn", "4a", 0, 0.0828, 0], ["Zn", "4a", 0.0152, 0.2437, 0.5009], ["Zn", "4a", 0.0183, 0.4102, 0.0132], ["Se", "4a", 0.386, 0.0848, 0.1288], ["S", "4a", 0.3857, 0.2524, 0.6301], ["S", "4a", 0.3865, 0.417, 0.1297]], "relaxed_in": "r²SCAN", "starting_structure": "a calculated one from the Alexandria database"}, "ground_state": {"method": "r²SCAN", "program": "our DFT code", "energy_above_hull_meV_per_atom": 6, "magnetic_order": "none"}, "notes_on_the_results": {"notes": ["Charges from +2 to −2 were calculated, in a supercell of 48 atoms whose images lie 10.3 Å apart. There, at one mean-value k-point, away from Γ, VASP relaxed 16 defect structures with PBEsol, and then, with r²SCAN, the best at each charge that the defect held. A relaxation stops, often at its first step in the second functional, once it is predicted to gain under 4 meV more in the first or 8 meV in the second, and that gain is counted. One that runs out of steps may have up to 50 meV left. The size correction (after Kumagai and Oba) uses a static permittivity of 8.9.", "VASP then ran HSE06 on five of the defect's structures and on the perfect cell, with the atoms held. Those are the states that were stable in r²SCAN or might become so, and the hybrid hasn't tested any other charge. The valence-band top is the perfect cell's highest level, moved by r²SCAN's step from its k-point to the true top, and the gap of 3.0 eV is HSE06's by our DFT code.", "As the Fermi level rises through the gap, the defect's charge goes from +1 to 0. (+1/0) lies 0.54 eV above the valence-band top and 2.44 eV below the conduction-band bottom. No negative state was found to be stable in the gap (though the crossing (0/−2) lies only 0.01 eV inside the conduction band).", "Counting from the valence-band top, the study from r²SCAN's energies, in the same gap, has (+1/0) at 0.64 eV; (0/−2) at 2.90 eV.", "At a charge of 0, it has 1 S at 2.08 Å and 1 Zn at 2.20 Å, and one S atom has moved 0.8 Å away from it. At a charge of +1, with one unpaired electron and 63% of the atoms' spin on two S, it has 1 S at 1.99 Å and 1 Zn at 2.34 Å, and one S atom has moved 0.9 Å away from it.", "HSE06 often makes so wide a gap too narrow, by a few tenths of an eV or, in the widest, by over 2 eV, so levels may lie further from one edge or both than is given, and one just inside the true gap may be missed."]}, "run_times": {"this_property": ["Our DFT code, r²SCAN single point (12 atoms, 36 k-points): 7 s on 4 vCPUs (Intel Xeon 6975P-C).", "Our DFT code, HSE06 single point with band energies (12 atoms, 36 k-points, bands at 1 k-point): 80 s on 16 vCPUs (AMD EPYC).", "Our DFT code, r²SCAN single point with band energies (12 atoms, 100 k-points, bands at 4 k-points): 27 s on 4 vCPUs (AMD EPYC).", "Our DFT code, r²SCAN DFPT Γ-point phonons, permittivity and Born charges with their ground state (12 atoms, 4×4×4 k-mesh, further k-points of its own for the field's response): 79 s on 16 vCPUs (AMD EPYC).", "pydefect, finite-size charge corrections, 25 runs: 2 to 5 s each on 4 vCPUs, summing to 53 s.", "Its runs, timed or not, include those on the perfect crystal, and the semilocal search for the defect's structures."]}}